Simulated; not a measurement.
{"formula": "Li4MgNi3O8", "space_group": "P2/c", "property": "relaxed structure and formation energy", "method": {"name": "r²SCAN+U (U = 2.4 eV on Ni)", "program": "dft", "known_error": "On oxides and halides with a U in our tests, it missed measured formation enthalpies by 0.03 eV per atom and volumes by 1% on average. Its competing phases and elements may have used any of our builds. Put on one zero, their energies agreed within 0.13 meV per atom in nine of ten, but about one magnetic run in fifty ended in another state."}, "notes": ["A learned potential took the relaxation's first steps, and DFT finished it. No distortion of lower symmetry was looked for, except any that an order of spins or orbitals brings, so the crystal may be unstable against one.", "The hull is built from a list of measured and predicted phases of these elements, in the same method. Most of those were relaxed by a learned potential and then loosely by DFT, which in a few left the potential's cell as it was.", "The energies of the metals with a U, and of O₂, F₂ and Cl₂, each have a shift that is fitted to measured formation enthalpies.", "A label such as Li1 counts that element's sites, in the structure's order.", "The formation energy is relative to bcc Li, hcp Mg, Ni's fitted energy and O₂'s fitted energy.", "In our tests on oxides, the gap in r²SCAN with a U missed measured ones by 0.5 eV on average, and was about as often too wide as too narrow.", "r²SCAN+U can choose the wrong magnetic order, or give one to a crystal that really has none."], "caution": "Some of these results are doubtful; see the notes after them.", "structure": {"cell": {"a": 5.729, "b": 5.708, "c": 9.941, "beta": 124.69}, "sites": [["Li", "2a", 0, 0, 0], ["Li", "2c", 0, 0.5, 0], ["Li", "2e", 0, 0.2431, 0.25], ["Li", "2e", 0, 0.7492, 0.25], ["Mg", "2f", 0.5, 0.2516, 0.25], ["Ni", "2b", 0.5, 0.5, 0], ["Ni", "2d", 0.5, 0, 0], ["Ni", "2f", 0.5, 0.7522, 0.25], ["O", "4g", 0.2546, 0.2267, 0.4947], ["O", "4g", 0.2822, 0.4846, 0.7651], ["O", "4g", 0.2824, 0.2481, 0.0021], ["O", "4g", 0.2859, 0.0123, 0.77]], "relaxed_in": "r²SCAN+U (U = 2.4 eV on Ni)", "before_relaxation": {"source": "a calculated one from the Materials Project", "space_group": "P2/c", "cell": {"a": 5.809, "b": 5.774, "c": 10.063, "beta": 124.61}, "sites": [["Li", "2a", 0, 0, 0], ["Li", "2c", 0, 0.5, 0], ["Li", "2e", 0, 0.2475, 0.25], ["Li", "2e", 0, 0.7502, 0.25], ["Mg", "2f", 0.5, 0.2508, 0.25], ["Ni", "2b", 0.5, 0.5, 0], ["Ni", "2d", 0.5, 0, 0], ["Ni", "2f", 0.5, 0.7517, 0.25], ["O", "4g", 0.2567, 0.2272, 0.4953], ["O", "4g", 0.28, 0.4861, 0.7632], ["O", "4g", 0.2823, 0.2468, 0.0023], ["O", "4g", 0.2863, 0.0119, 0.7707]]}}, "values": {"formation_energy_eV_per_atom": -1.726, "energy_above_hull_meV_per_atom": 16, "band_gap_eV": 0.43, "density_g_per_cm3": 4.43, "volume_Å3_per_atom": 8.35, "magnetic_order": "ferromagnetic", "kind_of_order_is_decided_in_this_method": true, "net_moment_μB_per_formula_unit": 2.0, "dimensions_of_bonding": 3, "is_polar": false, "nearest_neighbours_Å": {"Ni–O": 1.88, "Li–O": 1.97, "Mg–O": 2.01}, "neighbours": {"Li1 and Li3": "6 O at 1.97 to 2.21 Å [LiO₆ octahedron, uneven bonds, angles 82 to 98°]", "Li2": "6 O (4 at 2.16 and 2 at 2.17 Å) [LiO₆ octahedron]", "Li4": "6 O (2 at 2.04, 2 at 2.05 and 2 at 2.07 Å) [LiO₆ octahedron, angles 81 to 98°]", "Mg": "6 O (2 at 2.01, 2 at 2.02 and 2 at 2.03 Å) [MgO₆ octahedron, angles 82 to 97°]", "Ni1 and Ni3": "6 O at 1.90 to 2.09 Å [NiO₆ octahedron, angles 82 to 97°]", "Ni2": "6 O (2 at 1.88 and 4 at 1.89 Å) [NiO₆ octahedron]", "O1": "3 Ni (1 at 1.89, 1 at 2.08 and 1 at 2.09 Å) and 3 Li (1 at 1.97, 1 at 2.00 and 1 at 2.16 Å)", "O2, O3 and O4": "2 Ni at 1.88 to 1.92 Å, 1 Mg at 2.01 to 2.03 Å and 3 Li at 2.04 to 2.21 Å"}, "shortest_distances_of_other_pairs_Å": {"Li–Li": 2.82, "Mg–Ni": 2.85, "Ni–Ni": 2.85, "Li–Ni": 2.86, "Li–Mg": 2.86}, "lowest_mixture_of_other_formulas": [{"formula": "Li2NiO3", "space_group": "C2/m", "share_of_atoms": 0.75, "formation_energy_eV_per_atom": -1.604, "structure_is_from": "the Materials Project"}, {"formula": "MgNi3O4", "space_group": "Pm-3m", "share_of_atoms": 0.125, "formation_energy_eV_per_atom": -1.7, "structure_is_from": "our own calculations"}, {"formula": "Mg3NiO4", "space_group": "Pm-3m", "share_of_atoms": 0.125, "formation_energy_eV_per_atom": -2.607, "structure_is_from": "the Materials Project"}], "energy_above_that_mixture_meV_per_atom": 16}, "notes_on_the_results": {"notes": ["Through their 6 O, Li1 to Li3 each share edges with 6 Li, 2 Mg and 4 Ni, and corners with 6 Ni. Through its 6 O, Li4 shares edges with 6 Li and 6 Ni, and corners with 6 Mg. Through its 6 O, Mg shares edges with 6 Li and 6 Ni, and corners with 6 Li. Through its 6 O, each Ni shares edges with 6 Li, 2 Mg and 4 Ni, and corners with 6 Li.", "Another structure of this formula, one from the Materials Project in space group C2/c, lies 1 meV per atom below the crystal, which counts as a tie, and has nearly the same volume.", "Occupations of the d shells' natural orbitals, out of 1 for each spin, with U = 2.4 eV on Ni: Ni1, majority 1.00, 0.99 × 3, 0.61 and minority 1.00 × 2, 0.99, 0.35, 0.24; Ni2, majority 1.00, 0.99 × 2, 0.55, 0.53 and minority 1.00 × 3, 0.53, 0.52; Ni3, majority 1.00, 0.99 × 3, 0.61 and minority 1.00, 0.99 × 2, 0.36, 0.24.", "The electrons with a U may settle in several states, and this is the lowest that a search found in this cell.", "Whether the band gap is direct is left open, since the calculated cell is nearly 8 copies of a smaller one, whose bands it folds together."]}, "run_times": {"relaxation_and_ground_state": ["The learned potential PET-OMat, first guess at the structure, which DFT may not use (32 atoms): 11 s on 4 vCPUs (AMD EPYC).", "r²SCAN+U single point, 25 runs (spin-polarised): from 11 s (32 atoms, 48 k-points, light settings) to 87 s (64 atoms, 80 k-points) on 16 vCPUs (Intel Xeon), summing to 14 min.", "r²SCAN+U single point, 3 runs (32 atoms, light settings): from 21 s (48 k-points) to 29 s (24 k-points, spin-polarised) on 4 vCPUs (Intel Xeon), summing to 77 s.", "r²SCAN+U search for the lowest filling of the orbitals, 3 runs (32 atoms, 8 k-points, spin-polarised, light settings): 40 s to 2.9 min each on 4 vCPUs (Intel Xeon), summing to 6.4 min.", "r²SCAN+U relaxation (32 atoms, 72 k-points, spin-polarised, 7 steps): 55 s on 16 vCPUs (Intel Xeon).", "r²SCAN+U single point with band energies, 3 runs (32 atoms, 160 k-points, spin-polarised): from 32 s (bands at 10 k-points) to 2.3 min (bands at 161 k-points) on 16 vCPUs (Intel Xeon), summing to 3.7 min.", "Together these used 5.6 vCPU-hours."]}}